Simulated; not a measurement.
{"material": "amorphous TiO₂ on monolayer WSe₂", "family": "amorphous insulators on monolayer channels", "design": {"channel": "WSe2", "host": "Ti", "guest": null, "share": 0.5, "nitrogen": 0}, "what": "one periodic stack of amorphous TiO₂ and monolayer WSe₂, with two interfaces", "formula": "Ti41W12H8O86Se24", "method": "A stack is periodic, with one perfect trigonal prismatic sheet of 12 formula units between the two faces of a film of the insulator. The film was melted and quenched alone by the learned potential PET-MAD, with every mass set to 25 u, and four hydrogens on each face, which extra anions balance (two H₂O in an oxide). Restraints kept it within 21 Å, the anions apart, and each hydrogen on an anion near its face. That potential, with D3's dispersion, laid the sheet on the film and set the stack's height. Then r²SCAN+rVV10 relaxed its atoms for up to about eight steps at Γ, and r²SCAN at one other k-point lined up the sheet and the film's middle by the potentials at their atoms. The insulator's edges are medians over 6 cells of the glass alone, which PET-MAD quenched and r²SCAN relaxed. They are from PBE0 with 1/ε∞ of exact exchange, in one snapshot of PET-MAD's zero-point and 300 K vibrations. The sheet is cut from the 2H crystal, as r²SCAN+rVV10 relaxes that. Its edges are the free sheet's in HSE06, each moved as spin–orbit coupling moves r²SCAN's. The code is our DFT code, but for the crystal, the spin–orbit shifts and the glass's ε∞, which are VASP's.", "check_against_measurements": {"summary": "This method failed its check, against 20 barriers for holes by photoemission on MoS₂ and WS₂ of one or more layers. A change of insulator was 1.31 eV off (root mean square), where 0.5 was allowed and predicting no change gives 1.28. The values were 1.0 eV off, and the worst, one each of TiO₂ and ZnO, 2.5 eV. Three changes of channel on silica were 0.95 eV off, against 0.57. Six conduction edges by internal photoemission were from 0.4 eV too low to 1.4 eV too high. These figures are from before hydrogen was tethered to the anions in the melt. The channel's gap, which the barrier for electrons subtracts, is unchecked, as are the density, the permittivity and the bonds.", "properties": {}}, "caveats": ["The barriers rest on the dipoles of the film's faces, which the potential and the assumed amount of hydrogen set, and the standard errors leave that out. The potential feels no long-range field, and nothing keeps a film unpolarised. So a stack's barriers are for the film's middle, between faces whose own can differ by 2 eV. An insulator that is grown on a sheet may meet it quite differently, and its screening of the sheet's gap isn't included.", "A stack has a gap if r²SCAN gives it over 0.3 eV at its one k-point. The others are averaged in, and the mean is unsound if they are the majority.", "By our own rule, a cell is partly crystallised if its cations' strongest Bragg peak is over half a perfect crystal's. Glassy ones have 0.15 to 0.4 of it, and some lie between.", "The hybrid's gaps of these glasses can miss those of real films by about 2 eV either way. Silica's is 9.9 eV against a measured 8.9 (Afanas'ev and Stesmans, 2000).", "The quick quench leaves defects in some films, such as molecules of water, or silicon with under four anions."], "this_stack": {"electron_barrier_ev": -0.789, "hole_barrier_ev": 3.688, "r2scan_gap_at_one_k_point_ev": 0.7}, "mean_of_all_stacks": {"electron_barrier_ev": -0.404, "hole_barrier_ev": 3.302, "percent_with_a_gap": 100.0}, "partly_crystallised": false, "strongest_bragg_peak_of_the_cations": 0.299, "closest_pair_across_without_hydrogen": {"atoms": "Se–O", "angstrom": 2.89}, "hydrogens_on_no_anion": 0, "oxygens_with_two_or_more_hydrogens": 1, "quench_ps": 14.7, "structure_from_learned_potential": {"lattice_angstrom": [[11.424, 0.0, 0.0], [-5.712, 9.894, 0.0], [0.0, 0.0, 24.284]], "sites_fractional": [["W", 0.1656, 0.6689, 0.0572], ["Se", 0.8327, 0.3355, 0.9891], ["Se", 0.8309, 0.3355, 0.1264], ["W", 0.3314, 0.0009, 0.0571], ["Se", 0.9988, 0.6685, 0.9887], ["Se", 0.9988, 0.6685, 0.1258], ["W", 0.1652, 0.1692, 0.0583], ["Se", 0.8326, 0.8363, 0.9893], ["Se", 0.8325, 0.8351, 0.1263], ["W", 0.3313, 0.5012, 0.058], ["Se", 0.9989, 0.1706, 0.9912], ["Se", 0.9988, 0.1693, 0.1269], ["W", 0.4977, 0.835, 0.0574], ["Se", 0.1652, 0.5013, 0.9891], ["Se", 0.1659, 0.5034, 0.1264], ["W", 0.4987, 0.335, 0.0573], ["Se", 0.1642, 0.0024, 0.9893], ["Se", 0.1651, 0.0013, 0.126], ["W", 0.6667, 0.6684, 0.0578], ["Se", 0.3313, 0.3346, 0.9891], ["Se", 0.3327, 0.3354, 0.1263], ["W", 0.8327, 0.0023, 0.0584], ["Se", 0.4991, 0.6674, 0.9904], ["Se", 0.4991, 0.6688, 0.1259], ["W", 0.6654, 0.1691, 0.0574], ["Se", 0.3322, 0.835, 0.9882], ["Se", 0.3314, 0.8351, 0.1259], ["W", 0.8321, 0.5018, 0.0574], ["Se", 0.4984, 0.1677, 0.9889], ["Se", 0.4978, 0.168, 0.1256], ["W", 0.9983, 0.8348, 0.0575], ["Se", 0.6653, 0.5015, 0.9888], ["Se", 0.6653, 0.5012, 0.126], ["W", 0.9986, 0.3365, 0.0586], ["Se", 0.6669, 0.002, 0.9896], ["Se", 0.6639, 0.0018, 0.1255], ["Ti", 0.9118, 0.0709, 0.2972], ["Ti", 0.2175, 0.8794, 0.6741], ["O", 0.2223, 0.309, 0.7244], ["O", 0.384, 0.7691, 0.4606], ["O", 0.2549, 0.3967, 0.492], ["O", 0.8118, 0.9975, 0.2358], ["O", 0.4984, 0.1893, 0.5883], ["O", 0.5031, 0.296, 0.8712], ["Ti", 0.6007, 0.1417, 0.6245], ["Ti", 0.08, 0.2507, 0.4569], ["O", 0.4191, 0.9901, 0.6879], ["O", 0.6433, 0.1558, 0.3878], ["O", 0.5272, 0.9666, 0.5938], ["Ti", 0.8478, 0.1166, 0.7139], ["O", 0.6834, 0.0101, 0.7683], ["O", 0.7119, 0.3396, 0.809], ["O", 0.6038, 0.0169, 0.8651], ["Ti", 0.1586, 0.6223, 0.7798], ["O", 0.1138, 0.8795, 0.4565], ["O", 0.2672, 0.1219, 0.511], ["O", 0.8448, 0.2326, 0.8618], ["O", 0.3991, 0.2014, 0.4161], ["O", 0.8368, 0.2503, 0.7501], ["O", 0.1097, 0.6213, 0.4882], ["O", 0.4744, 0.4959, 0.8323], ["O", 0.6815, 0.0183, 0.6685], ["O", 0.0025, 0.8515, 0.8143], ["O", 0.1168, 0.6747, 0.3898], ["O", 0.1917, 0.7345, 0.6354], ["Ti", 0.8206, 0.4158, 0.7434], ["O", 0.3441, 0.9695, 0.416], ["O", 0.5606, 0.6223, 0.5046], ["O", 0.1263, 0.4754, 0.5989], ["O", 0.7398, 0.6022, 0.846], ["Ti", 0.8608, 0.9311, 0.4207], ["O", 0.4727, 0.7762, 0.6644], ["O", 0.8162, 0.6713, 0.6502], ["Ti", 0.9959, 0.5233, 0.4245], ["O", 0.1992, 0.7973, 0.7429], ["Ti", 0.6773, 0.6112, 0.699], ["O", 0.5463, 0.0313, 0.4891], ["Ti", 0.4624, 0.1705, 0.7246], ["O", 0.8516, 0.9427, 0.6359], ["Ti", 0.5973, 0.4352, 0.8213], ["O", 0.4917, 0.1093, 0.7904], ["O", 0.1682, 0.0168, 0.3478], ["Ti", 0.4221, 0.8551, 0.5367], ["O", 0.2509, 0.0518, 0.7555], ["O", 0.4877, 0.6423, 0.3938], ["O", 0.1715, 0.2152, 0.6031], ["O", 0.4687, 0.7873, 0.7743], ["O", 0.9781, 0.1084, 0.8792], ["O", 0.9292, 0.4923, 0.5623], ["Ti", 0.7054, 0.1739, 0.8166], ["Ti", 0.2182, 0.3759, 0.5661], ["O", 0.9388, 0.2115, 0.6473], ["O", 0.8715, 0.9372, 0.3477], ["Ti", 0.4126, 0.5922, 0.7981], ["O", 0.5775, 0.2815, 0.4883], ["O", 0.4615, 0.3106, 0.7652], ["O", 0.7907, 0.2546, 0.4785], ["Ti", 0.8172, 0.7677, 0.8145], ["O", 0.9012, 0.4416, 0.6728], ["O", 0.2142, 0.1946, 0.8272], ["O", 0.2387, 0.5295, 0.8113], ["Ti", 0.9337, 0.3713, 0.6163], ["Ti", 0.6121, 0.8874, 0.8312], ["O", 0.8312, 0.5139, 0.4625], ["Ti", 0.9721, 0.102, 0.5898], ["Ti", 0.1447, 0.9373, 0.5305], ["O", 0.5593, 0.4713, 0.6472], ["O", 0.8766, 0.1883, 0.3285], ["O", 0.0065, 0.9699, 0.5603], ["O", 0.2771, 0.0016, 0.8637], ["O", 0.2428, 0.9976, 0.6043], ["Ti", 0.2298, 0.7976, 0.4427], ["O", 0.7162, 0.5072, 0.7427], ["Ti", 0.562, 0.5414, 0.5763], ["Ti", 0.9384, 0.8305, 0.6229], ["O", 0.2281, 0.2524, 0.419], ["O", 0.9765, 0.5268, 0.7758], ["O", 0.0357, 0.0486, 0.4447], ["O", 0.6275, 0.2399, 0.6917], ["O", 0.9678, 0.0812, 0.7474], ["O", 0.0222, 0.761, 0.5687], ["O", 0.0333, 0.2466, 0.5342], ["Ti", 0.7488, 0.3655, 0.5162], ["O", 0.7987, 0.0437, 0.555], ["O", 0.4074, 0.367, 0.5518], ["O", 0.6289, 0.7176, 0.6082], ["O", 0.0591, 0.8876, 0.677], ["O", 0.6946, 0.5211, 0.5438], ["Ti", 0.7153, 0.0455, 0.4888], ["Ti", 0.1522, 0.1479, 0.7588], ["O", 0.7995, 0.7523, 0.4442], ["Ti", 0.2947, 0.6257, 0.6447], ["Ti", 0.3823, 0.3979, 0.6877], ["O", 0.0352, 0.3726, 0.4254], ["O", 0.3432, 0.4867, 0.6279], ["O", 0.7612, 0.8728, 0.8511], ["Ti", 0.1005, 0.6456, 0.5617], ["O", 0.2254, 0.588, 0.7103], ["O", 0.7387, 0.7563, 0.7482], ["O", 0.4864, 0.7135, 0.8646], ["Ti", 0.8313, 0.2475, 0.392], ["Ti", 0.3892, 0.3253, 0.4672], ["O", 0.6781, 0.9014, 0.4356], ["O", 0.2627, 0.8601, 0.5239], ["O", 0.5418, 0.4583, 0.4336], ["Ti", 0.3338, 0.1789, 0.5916], ["Ti", 0.368, 0.1636, 0.8307], ["O", 0.095, 0.1568, 0.2808], ["Ti", 0.7018, 0.58, 0.4692], ["Ti", 0.5132, 0.1313, 0.4356], ["Ti", 0.5207, 0.9077, 0.7144], ["O", 0.8723, 0.1162, 0.4388], ["Ti", 0.2102, 0.0595, 0.417], ["Ti", 0.5263, 0.7344, 0.457], ["O", 0.5906, 0.8501, 0.5289], ["O", 0.3241, 0.6892, 0.5668], ["O", 0.4804, 0.5548, 0.7283], ["Ti", 0.6602, 0.8885, 0.6045], ["Ti", 0.1718, 0.8752, 0.8111], ["O", 0.7531, 0.2588, 0.5857], ["O", 0.8697, 0.4139, 0.3731], ["O", 0.3666, 0.2252, 0.6675], ["O", 0.1712, 0.7294, 0.8396], ["H", 0.1573, 0.2431, 0.2967], ["H", 0.4979, 0.564, 0.3879], ["H", 0.1471, 0.0618, 0.3182], ["H", 0.7293, 0.9938, 0.2246], ["H", 0.5154, 0.6731, 0.8924], ["H", 0.9139, 0.0183, 0.8658], ["H", 0.9022, 0.191, 0.8696], ["H", 0.0672, 0.138, 0.8632]]}, "structure_after_r2scan": {"lattice_angstrom": [[11.424, 0.0, 0.0], [-5.712, 9.894, 0.0], [0.0, 0.0, 24.284]], "sites_fractional": [["W", 0.1855, 0.6851, 0.0606], ["Se", 0.8527, 0.352, 0.9918], ["Se", 0.8502, 0.3514, 0.1301], ["W", 0.3514, 0.0173, 0.0605], ["Se", 0.0182, 0.6847, 0.9918], ["Se", 0.0184, 0.6845, 0.1294], ["W", 0.1855, 0.1851, 0.0621], ["Se", 0.8525, 0.8518, 0.9918], ["Se", 0.8522, 0.8506, 0.1299], ["W", 0.3506, 0.5165, 0.0612], ["Se", 0.0201, 0.1874, 0.9945], ["Se", 0.0177, 0.1847, 0.1307], ["W", 0.5169, 0.8508, 0.0601], ["Se", 0.1844, 0.5173, 0.9922], ["Se", 0.1856, 0.5193, 0.1301], ["W", 0.5178, 0.351, 0.0607], ["Se", 0.1844, 0.0191, 0.9925], ["Se", 0.1853, 0.0169, 0.13], ["W", 0.6865, 0.6846, 0.0609], ["Se", 0.3503, 0.3501, 0.9922], ["Se", 0.3526, 0.3517, 0.1303], ["W", 0.8525, 0.0176, 0.0613], ["Se", 0.5183, 0.6828, 0.993], ["Se", 0.5187, 0.6849, 0.1292], ["W", 0.6853, 0.186, 0.0603], ["Se", 0.351, 0.8512, 0.991], ["Se", 0.3516, 0.8513, 0.1293], ["W", 0.8514, 0.5176, 0.0608], ["Se", 0.518, 0.1844, 0.9916], ["Se", 0.5179, 0.1843, 0.1292], ["W", 0.0182, 0.8513, 0.0609], ["Se", 0.6848, 0.5172, 0.9918], ["Se", 0.6849, 0.5176, 0.1296], ["W", 0.018, 0.3526, 0.062], ["Se", 0.6867, 0.0184, 0.992], ["Se", 0.6833, 0.0181, 0.1279], ["Ti", 0.8953, 0.0549, 0.2967], ["Ti", 0.205, 0.8725, 0.6731], ["O", 0.2182, 0.3039, 0.7187], ["O", 0.3844, 0.7685, 0.4618], ["O", 0.2497, 0.3873, 0.4924], ["O", 0.7826, 0.9687, 0.2418], ["O", 0.4964, 0.1866, 0.5874], ["O", 0.4946, 0.2948, 0.8671], ["Ti", 0.602, 0.1412, 0.6223], ["Ti", 0.0786, 0.2468, 0.4557], ["O", 0.4065, 0.9768, 0.6898], ["O", 0.6458, 0.149, 0.3902], ["O", 0.5156, 0.9643, 0.5937], ["Ti", 0.8382, 0.1118, 0.7141], ["O", 0.6735, 0.0059, 0.7666], ["O", 0.7053, 0.3375, 0.8063], ["O", 0.596, 0.0151, 0.8633], ["Ti", 0.1524, 0.6194, 0.7783], ["O", 0.1103, 0.8745, 0.4527], ["O", 0.2641, 0.1163, 0.508], ["O", 0.8422, 0.2278, 0.858], ["O", 0.3991, 0.1987, 0.4153], ["O", 0.8303, 0.2472, 0.7485], ["O", 0.1047, 0.6228, 0.4849], ["O", 0.4659, 0.4907, 0.8281], ["O", 0.6741, 0.0127, 0.6669], ["O", 0.9934, 0.8472, 0.8127], ["O", 0.1211, 0.669, 0.3863], ["O", 0.1691, 0.7241, 0.6369], ["Ti", 0.8139, 0.4147, 0.7416], ["O", 0.3445, 0.9669, 0.4156], ["O", 0.5544, 0.6114, 0.5077], ["O", 0.126, 0.4528, 0.6044], ["O", 0.7315, 0.6, 0.8439], ["Ti", 0.8569, 0.9296, 0.424], ["O", 0.4733, 0.7718, 0.659], ["O", 0.8244, 0.6655, 0.6503], ["Ti", 0.9982, 0.5201, 0.4223], ["O", 0.1838, 0.7932, 0.7426], ["Ti", 0.6794, 0.6157, 0.694], ["O", 0.5507, 0.0297, 0.4906], ["Ti", 0.4525, 0.1576, 0.724], ["O", 0.8428, 0.9342, 0.6342], ["Ti", 0.594, 0.4343, 0.819], ["O", 0.4834, 0.1119, 0.7911], ["O", 0.1648, 0.0185, 0.3465], ["Ti", 0.4148, 0.8534, 0.5373], ["O", 0.2454, 0.0499, 0.7569], ["O", 0.5048, 0.6527, 0.3977], ["O", 0.1634, 0.2038, 0.6026], ["O", 0.4602, 0.7831, 0.7715], ["O", 0.9689, 0.1056, 0.8804], ["O", 0.9375, 0.4917, 0.5617], ["Ti", 0.7011, 0.1715, 0.8159], ["Ti", 0.2183, 0.366, 0.568], ["O", 0.9276, 0.2013, 0.646], ["O", 0.8606, 0.9305, 0.3514], ["Ti", 0.4048, 0.5891, 0.7968], ["O", 0.5791, 0.2752, 0.4877], ["O", 0.4572, 0.3158, 0.7575], ["O", 0.8008, 0.2642, 0.4773], ["Ti", 0.8078, 0.7649, 0.8124], ["O", 0.8942, 0.4338, 0.6711], ["O", 0.2069, 0.1977, 0.8235], ["O", 0.2295, 0.5241, 0.8089], ["Ti", 0.9339, 0.3675, 0.6154], ["Ti", 0.6014, 0.8834, 0.8303], ["O", 0.8279, 0.513, 0.463], ["Ti", 0.9626, 0.0973, 0.5885], ["Ti", 0.1366, 0.9361, 0.5267], ["O", 0.5561, 0.4583, 0.6488], ["O", 0.8743, 0.1879, 0.3238], ["O", 0.9987, 0.9666, 0.5585], ["O", 0.2656, 0.9985, 0.8638], ["O", 0.2355, 0.9883, 0.6007], ["Ti", 0.2261, 0.793, 0.4402], ["O", 0.7141, 0.5086, 0.7403], ["Ti", 0.5512, 0.5307, 0.5785], ["Ti", 0.9331, 0.8293, 0.6215], ["O", 0.2261, 0.2473, 0.4178], ["O", 0.9708, 0.5242, 0.7739], ["O", 0.0339, 0.0453, 0.4475], ["O", 0.618, 0.2286, 0.6906], ["O", 0.9599, 0.0776, 0.7472], ["O", 0.014, 0.7602, 0.5645], ["O", 0.0238, 0.2361, 0.5325], ["Ti", 0.7495, 0.3727, 0.5166], ["O", 0.7827, 0.0321, 0.5546], ["O", 0.4006, 0.3525, 0.5515], ["O", 0.6325, 0.7025, 0.6147], ["O", 0.0547, 0.8952, 0.6754], ["O", 0.6868, 0.5081, 0.5447], ["Ti", 0.7306, 0.0739, 0.489], ["Ti", 0.1444, 0.1452, 0.7557], ["O", 0.7931, 0.7497, 0.4482], ["Ti", 0.2891, 0.6112, 0.6418], ["Ti", 0.3951, 0.3872, 0.6965], ["O", 0.0364, 0.3727, 0.4226], ["O", 0.3555, 0.4906, 0.621], ["O", 0.7521, 0.8708, 0.8476], ["Ti", 0.0997, 0.656, 0.5596], ["O", 0.2296, 0.5929, 0.7089], ["O", 0.7342, 0.7558, 0.745], ["O", 0.4746, 0.7096, 0.8627], ["Ti", 0.8344, 0.248, 0.3872], ["Ti", 0.384, 0.3182, 0.4672], ["O", 0.6828, 0.9069, 0.4472], ["O", 0.2549, 0.857, 0.5214], ["O", 0.5379, 0.4519, 0.4344], ["Ti", 0.3296, 0.1711, 0.592], ["Ti", 0.3535, 0.1578, 0.8305], ["O", 0.0765, 0.1308, 0.2774], ["Ti", 0.6946, 0.5753, 0.4706], ["Ti", 0.5124, 0.127, 0.4358], ["Ti", 0.5137, 0.8997, 0.7118], ["O", 0.8761, 0.1208, 0.4346], ["Ti", 0.2095, 0.0573, 0.4153], ["Ti", 0.5299, 0.7376, 0.4621], ["O", 0.5606, 0.8149, 0.5391], ["O", 0.2952, 0.6845, 0.5676], ["O", 0.4758, 0.5569, 0.7264], ["Ti", 0.6457, 0.8722, 0.6068], ["Ti", 0.1613, 0.8689, 0.8116], ["O", 0.7531, 0.2576, 0.5828], ["O", 0.8664, 0.4141, 0.3719], ["O", 0.3565, 0.2069, 0.6668], ["O", 0.1666, 0.7251, 0.8386], ["H", 0.1402, 0.2264, 0.2798], ["H", 0.5052, 0.5714, 0.387], ["H", 0.1383, 0.0584, 0.3158], ["H", 0.7317, 0.9883, 0.2149], ["H", 0.4976, 0.6753, 0.8952], ["H", 0.9077, 0.0166, 0.8655], ["H", 0.8992, 0.1858, 0.8697], ["H", 0.0578, 0.1401, 0.8636]]}, "definitions": "The barrier for holes is the channel's valence edge less the insulator's, and that for electrons is the insulator's conduction edge less the channel's. By our own rule, the glass's valence edge passes over one filled level for every 20 anions, which in oxides usually puts it 0.2 to 0.7 eV under the highest, and with nitrogen can put it further. Its conduction edge passes over up to as many empty levels that are spread over fewer than ten atoms.", "run_times": ["r²SCAN and HSE06 on the channel in our DFT code, 2 runs (3 to 12 atoms): 24 to 45 s each on 16 vCPUs (AMD EPYC, Intel Xeon).", "melt, quench and vibrations of the glass with PET-MAD, 6 runs (105 atoms): 1,273 to 3,228 s each on 4 vCPUs (AMD EPYC, Intel Xeon).", "r²SCAN relaxation of the glass in our DFT code, 6 runs (105 atoms): 143 to 1,404 s each on 16 vCPUs (AMD EPYC, Intel Xeon).", "levels of the glass in our DFT code, once with HSE06 and twice with dielectric-dependent PBE0, 6 runs (105 atoms): 282 to 732 s each on 16 vCPUs (AMD EPYC).", "melt and quench of the film with PET-MAD, 16 runs (135 atoms): 877 to 2,241 s each on 4 vCPUs (AMD EPYC, Intel Xeon).", "relaxation of the sheet on the film with PET-MAD and D3, 16 runs (171 atoms): 391 to 597 s each on 4 vCPUs (AMD EPYC, Intel Xeon).", "r²SCAN+rVV10 relaxation of the stack in our DFT code, 16 runs (171 atoms): 78 to 307 s each on 16 vCPUs (AMD EPYC, Intel Xeon)."]}